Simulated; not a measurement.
{"formula": "SnS", "space_group": "Cmc2_1", "property": "surface energy and band edges", "of": {"face": "(1 5 0)", "termination": "Sn, with S at 1.33 Å and Sn at 1.99 Å beneath it as cut"}, "method": {"name": "r²SCAN+rVV10 on a slab, with HSE06 for the band edges that are marked so", "program": "dft", "known_error": "In our tests on ten faces, ionisation energies were on average 0.4 eV off in HSE06 and 0.8 in r²SCAN, and up to 1.1 and 1.7 too low (MgO), and seven faces' affinities 0.3 and 0.4 eV off on average, and up to 0.9 and 1.2; the surface energy is untested."}, "notes": ["Layers, chains or molecules can stay where the learned potential left them, with forces under the limit, so the outer atoms' moves are unsure.", "The cut isn't flat, but goes round some atoms.", "The cut breaks 4.0 Sn–S (2.66 Å) bonds per nm², besides 4.0 Sn–S (3.30 Å) contacts, for the two new faces together.", "The slab is bare and stoichiometric. A learned potential (PET-OMat) chose its cut and starting positions, from which r²SCAN+rVV10 relaxed it, with its middle held. A reconstruction may have been missed.", "The values leave out spin–orbit coupling.", "The remaining notes are on the crystal's structure and ground state.", "A real form can lie above another if it is made at high pressure or temperature. DFT can also misrank two forms, as r²SCAN puts rutile above anatase, and hcp Co above bcc."], "caution": "The crystal's structure or ground state is in some doubt; see the notes after the results.", "values": {"surface_energy_J_per_m2": 0.45, "ionisation_energy_eV": 4.56, "electron_affinity_eV": 3.47, "ionisation_energy_hse06_eV": 4.64, "electron_affinity_hse06_eV": 3.25, "gap_at_face_eV": 1.09, "tensile_surface_stress_averaged_over_directions_N_per_m": 0.6, "outer_atoms_move_out_from_slab_middle_A": {"Sn": -0.3}}, "measured": ["Measured on SnS (Pnma): electron affinity 3.65 eV (single crystal, 300 K, XPS and IPES).", "Measured on SnS (Pnma): ionisation energy 4.71 eV (single crystal, 300 K, XPS)."], "structure": {"cell": {"a": 3.977, "b": 11.472, "c": 4.328}, "sites": [["Sn", "4a", 0, 0.1212, 0], ["S", "4a", 0, 0.3451, 0.103]], "relaxed_in": "r²SCAN+rVV10", "starting_structure": "a calculated one from the Alexandria database", "slab": {"atoms": 40, "thickness_A": 19.9, "surface_cell": {"a": 4.33, "b": 11.48, "gamma": 90.0}}}, "ground_state": {"method": "r²SCAN+rVV10", "program": "dft", "energy_above_hull_meV_per_atom": 7, "magnetic_order": "none"}, "notes_on_the_results": {"notes": ["Another cut of this face gives 0.47 J/m².", "The remaining notes are on the crystal's structure and ground state.", "The crystal lies 7 meV per atom above another structure of this formula, a measured one (COD 8104281) in space group Pnma.", "At its size, the gap in r²SCAN+rVV10 is typically 20 to 40% too narrow, by our tests, and can be under half the real one."]}, "run_times": {"this_property": ["The learned potential PET-OMat, first guess at the structure, which DFT may not use (4 atoms): 8 s on 4 vCPUs (AMD EPYC).", "The learned potential PET-OMat, screening and relaxations of candidate slabs, 3 runs (at most 128 atoms): from 50 s (1 face) to 1.7 min (12 faces) on 16 vCPUs (AMD EPYC), summing to 3.3 min.", "r²SCAN+rVV10 relaxation in a fixed cell (12 atoms, 20 k-points, cell with vacuum, 4 steps): 20 s on 4 vCPUs (AMD EPYC).", "r²SCAN+rVV10 relaxation in a fixed cell, 7 runs (cell with vacuum): from 10 s (16 atoms, 20 k-points, 4 steps) to 34 s (40 atoms, 8 k-points, 5 steps) on 16 vCPUs (AMD EPYC), summing to 2.9 min.", "r²SCAN+rVV10 single point, 9 runs: from 5 s (4 atoms, 135 k-points) to 28 s (28 atoms, 6 k-points, cell with vacuum) on 4 vCPUs (AMD EPYC), summing to 2.2 min.", "r²SCAN+rVV10 single point, 6 runs (cell with vacuum): from 12 s (24 atoms, 15 k-points) to 22 s (32 atoms, 15 k-points) on 16 vCPUs (AMD EPYC), summing to 98 s.", "r²SCAN+rVV10 single point with band energies, 4 runs (cell with vacuum): from 16 s (16 atoms, 30 k-points, bands at 39 k-points) to 45 s (40 atoms, 10 k-points, bands at 21 k-points) on 16 vCPUs (AMD EPYC), summing to 2.4 min.", "r²SCAN+rVV10 single point with band energies, 2 runs (4 atoms, bands at 1 k-point): 5 s (72 k-points) and 7 s (300 k-points) on 4 vCPUs (AMD EPYC).", "HSE06 single point with band energies (4 atoms, 300 k-points, bands at 9 k-points): 24 s on 16 vCPUs (AMD EPYC).", "HSE06 single point, 4 runs (cell with vacuum): from 15 s (12 atoms, 12 k-points) to 70 s (28 atoms, 6 k-points) on 16 vCPUs (AMD EPYC), summing to 3.1 min.", "Together these used 3.9 vCPU-hours.", "These runs were for 4 cuts of its faces together."]}}